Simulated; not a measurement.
{"formula": "La4AsSe3", "space_group": "I4/mmm", "property": "optical response and colour of a metal", "method": {"name": "r²SCAN+rVV10", "program": "dft", "known_error": "In our tests on 21 metals, its reflectance near 633 nm missed the measured one by 4 percentage points in the median, but by 19 to 28 in copper, TiN and AuAl₂, and in an earlier test by 38 in VN."}, "notes": ["The spectrum is that of independent particles, without local fields or spin–orbit coupling. The free electrons' damping isn't calculated, but taken as 0.1 eV. The transitions between bands are smeared by 0.1 eV, and their lifetimes, which would smooth peaks and dips, are left out.", "A reflectance is a flat surface's at normal incidence, and the colour is that of its mirror reflection in daylight. They and ε are means over polarisations. The film is free-standing and has that mean ε, and the sunlight is AM1.5G. The sphere is far smaller than the wavelength, and a value for a range is a mean over photon energy. The dip is the lowest clear local minimum from 390 to 750 nm, and its place is only rough.", "r²SCAN+rVV10 misplaces the f levels of La, so the transitions from or to them are unreliable.", "The lowest plasmon is taken as the first energy at which ε₁ rises through zero with an ε₂ under 2, or under 5 if that zero is sharp. The strongest peak of energy loss can lie far higher."], "structure": {"cell": {"a": 6.103, "c": 12.201}, "sites": [["La", "4c", 0, 0.5, 0], ["La", "4e", 0, 0, 0.2462], ["As", "2a", 0, 0, 0], ["Se", "2b", 0, 0, 0.5], ["Se", "4d", 0, 0.5, 0.25]], "relaxed_in": "r²SCAN+rVV10", "starting_structure": "a calculated one from the Alexandria database"}, "values": {"unscreened_plasma_energy_of_free_electrons_eV": 4.75, "least_unscreened_plasma_energy_over_polarisations_eV": 4.51, "polarisation_of_plasmon_and_onset": "none, as they are those of the mean ε", "lowest_plasmon_eV": 1.77, "interband_onset_eV": null, "width_of_clear_window_above_plasmon_eV": 0.0, "reflectance_percent": {"450 nm": 19, "550 nm": 19, "633 nm": 10, "650 nm": 10}, "permittivity_at_633_nm": {"ε1": 2.0, "ε2": 1.9}, "dip_in_reflectance": {"wavelength_nm": 650, "reflectance_percent": 10}, "interband_ε2": {"0.5 eV": 4.9, "0.75 eV": 1.4, "1 eV": 1.1, "1.25 eV": 0.92, "1.5 eV": 1.1, "2 eV": 1.8, "3 eV": 3.3, "5 eV": 6.9}, "colour_CIELAB": {"L*": 49, "a*": -13, "b*": -4, "C*": 14}, "sunlight_absorbed_by_an_opaque_piece_percent": 52, "daylight_through_a_10_nm_film_percent": 70, "width_of_hyperbolic_range_eV": 0.0, "absorption_of_a_small_sphere_in_water_um2_per_um3": {"400 to 700 nm": 15, "700 to 1350 nm": 29}, "mean_interband_ε2_from_800_to_2500_nm": 1.4}, "ground_state": {"method": "r²SCAN+rVV10", "program": "dft", "energy_above_hull_meV_per_atom": 2, "magnetic_order": "none"}, "notes_on_the_results": {"notes": ["The free electrons' plasma energy is 4.75 eV (4.9 across c and 4.5 along c). With the transitions between bands, the lowest plasmon lies at 1.77 eV, where the mean ε₁ rises through zero and ε₂, with the free electrons' part, is 1.9. By axis, the lowest plasmons are: 1.77 eV across c and 1.78 eV along c.", "Up to 8 eV, the mean ε₂ of the transitions between bands has local peaks of 4.2 at 2.5 eV and 9.2 at 6.2 eV. It is already over 1 at 0.3 eV, the lowest energy that is looked at, so no onset is given. But it falls under 1 higher up. Counting only energies below 5 eV, it stays there longest from 1.15 eV, and that stretch ends at 1.45 eV. It is over 1 at the plasmon, so no clear window, in which it would stay under 1, opens there.", "Between 0.5 and 5 eV, a small sphere of it in water absorbs with its most prominent peak at 1.49 eV, where its cross-section for each volume is 91 μm² per μm³ and ε is −3.6 + 1.7i for the polarisation that absorbs most. The sphere's plasmon needs ε₁ near −3.5 and a small ε₂.", "From 7.25 eV to 7.40 eV, ε₁ is negative for one polarisation and positive for another, and that is the widest of several such stretches. But to count as hyperbolic it has to be larger in size than ε₂ in both, and no such range is 0.05 eV wide. Within that stretch it comes nearest at 7.36 eV, where ε is 0.09 + 6.6i across c and −0.08 + 6.7i along c."]}, "run_times": {"this_property": ["r²SCAN+rVV10 single point with independent-particle optics (8 atoms, 245 k-points, 110 empty bands, k·p interpolation between the k-points): 36 min on 4 vCPUs (AMD EPYC)."]}}